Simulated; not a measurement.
{"formula": "La2NiPdGe2", "space_group": "P-6m2", "property": "band gap", "method": {"name": "HSE06, without phonons or spin–orbit coupling", "program": "dft", "known_error": "In our tests HSE06 closed several narrow gaps, of up to 0.3 eV, and an optical one of 0.75 eV. A zero can also be false where the real crystal has a lower symmetry."}, "structure": {"cell": {"a": 4.249, "c": 8.546}, "sites": [["La", "2g", 0, 0, 0.2431], ["Ni", "1c", "1/3", "2/3", 0], ["Pd", "1f", "2/3", "1/3", 0.5], ["Ge", "1d", "1/3", "2/3", 0.5], ["Ge", "1e", "2/3", "1/3", 0]], "relaxed_in": "r²SCAN", "starting_structure": "a calculated one from the Open Quantum Materials Database"}, "values": {"band_gap_eV": 0.0}, "ground_state": {"method": "r²SCAN", "program": "dft", "energy_above_hull_meV_per_atom": 34, "band_gap_eV": 0.0, "magnetic_order": "none"}, "run_times": {"this_property": ["HSE06 single point with band energies (6 atoms, 196 k-points, bands at 11 k-points): 59 s on 16 vCPUs (AMD EPYC)."]}}